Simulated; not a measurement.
{"formula": "Sr2Cu2TeSeF2", "space_group": "P4mm", "property": "electronic permittivity and Born charges", "method": {"name": "HSE06 perturbation theory, with the ions held, on the structure from r²SCAN", "program": "dft", "known_error": "In our tests of HSE06 on 19 crystals without moments, the electronic permittivity was typically 2% from the measured one, and at worst 35% too low."}, "notes": ["The indices and the reflectance, at normal incidence, hold well below the gap and above the vibrations, and the polarisability is by Clausius and Mossotti's relation. A single permittivity is a mean over directions, and the single index and the reflectance follow from the mean electronic permittivity. The principal indices are listed lowest first, and the birefringence is their spread.", "Tensors have x along a and y in the plane of a and b, and a Born tensor is that of the atom at its site's listed position, with a row for each direction of the field. An element's sites are numbered in the structure's order.", "The structure's stability wasn't tested in HSE06.", "The values leave out spin–orbit coupling.", "The remaining notes are on the crystal's structure and ground state.", "r²SCAN puts Cu's and Ag's filled d levels too high, so such a compound's gap is typically 0.6 to 1.1 eV too narrow, and can close.", "With spin–orbit coupling a gap in r²SCAN is usually too narrow, so it needn't be nearer the real one than the gap without."], "caution": "The crystal's structure or ground state is in some doubt; see the notes after the results.", "structure": {"cell": {"a": 4.143, "c": 9.048}, "sites": [["Sr", "1a", 0, 0, 0], ["Sr", "1b", 0.5, 0.5, 0.3057], ["Cu", "2c", 0.5, 0, 0.6789], ["Te", "1a", 0, 0, 0.4965], ["Se", "1b", 0.5, 0.5, 0.8386], ["F", "2c", 0.5, 0, 0.1547]], "relaxed_in": "r²SCAN", "starting_structure": "a calculated one from the Open Quantum Materials Database"}, "values": {"electronic_permittivity": 5.3, "refractive_index": 2.3, "principal_refractive_indices": [2.055, 2.417, 2.417], "birefringence": 0.362, "reflectance_below_the_gap": 0.156, "electronic_polarisability_Å3_per_formula_unit": 21.8, "electronic_permittivity_tensor": [[5.84, 0, 0], [0, 5.84, 0], [0, 0, 4.22]], "born_charges_e": [{"site": "Sr1", "mean": 2.89, "tensor": [[2.68, 0, 0], [0, 2.68, 0], [0, 0, 3.32]]}, {"site": "Sr2", "mean": 2.81, "tensor": [[2.61, 0, 0], [0, 2.61, 0], [0, 0, 3.23]]}, {"site": "Cu", "mean": 0.81, "tensor": [[0.91, 0, 0], [0, 1.12, 0], [0, 0, 0.4]]}, {"site": "Te", "mean": -1.83, "tensor": [[-2.11, 0, 0], [0, -2.11, 0], [0, 0, -1.28]]}, {"site": "Se", "mean": -2.08, "tensor": [[-2.44, 0, 0], [0, -2.44, 0], [0, 0, -1.37]]}, {"site": "F", "mean": -1.7, "tensor": [[-1.36, 0, 0], [0, -1.4, 0], [0, 0, -2.35]]}]}, "ground_state": {"method": "r²SCAN", "program": "dft", "energy_above_hull_meV_per_atom": 31, "magnetic_order": "none"}, "notes_on_the_results": {"notes": ["The remaining notes are on the crystal's structure and ground state.", "In a separate calculation of its elastic constants at 0 K, a strain lowered the structure's energy, so it came out mechanically unstable. These values are for it undistorted."]}, "run_times": {"this_property": ["HSE06 single point (8 atoms, 32 k-points): 16 s on 16 vCPUs (Intel Xeon).", "HSE06 DFPT permittivity and Born charges with their ground state (8 atoms, 32 k-points, 400-point k-mesh for the field's response in a reduced basis, 600-point k-mesh for the sum of the electric susceptibility, 18-point k-mesh for the exact exchange in that response): 8.2 min on 32 vCPUs (Intel Xeon).", "Together these used 4.4 vCPU-hours."]}}